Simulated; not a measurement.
{"formula": "MgZnSeS", "space_group": "P3m1", "property": "point defect", "of": {"defect": "F on S's site"}, "method": {"name": "HSE06 supercell at one k-point, with the atoms held where r²SCAN left them after a search in PBEsol, and corrected for its size", "program": "VASP 6.6.1, with our DFT code for the band gap and the permittivities, and pydefect 0.10.1 for the correction"}, "notes": ["Charges from +1 to −1 were calculated, in a supercell of 48 atoms whose images lie 10.4 Å apart. There, at one mean-value k-point, away from Γ, VASP relaxed twelve defect structures with PBEsol, and then, with r²SCAN, the best at each charge that the defect held. A relaxation stops, often at its first step in the second functional, once it is predicted to gain under 4 meV more in the first or 8 meV in the second, and that gain is counted. One that runs out of steps may have up to 50 meV left. The size correction (after Kumagai and Oba) uses a static permittivity of 7.8 to 8.2 by axis.", "Only the nearest neighbours are listed, so longer bonds may be left out.", "The remaining notes are on the crystal's structure and ground state.", "The gap in r²SCAN is typically 20 to 30% too narrow, by our tests."], "caution": "Some of these results are doubtful; see the notes after them.", "values": {"host_band_gap_eV": 2.86, "stable_charges": [1, -1], "transition_levels": [{"charges": "+1/-1", "above_valence_band_eV": 2.63, "below_conduction_band_eV": 0.23}]}, "structure": {"cell": {"a": 3.995, "c": 6.586}, "sites": [["Mg", "1a", 0, 0, 0], ["Zn", "1b", "1/3", "2/3", 0.4793], ["Se", "1b", "1/3", "2/3", 0.8512], ["S", "1a", 0, 0, 0.3727]], "relaxed_in": "r²SCAN", "starting_structure": "a calculated one from the Open Quantum Materials Database"}, "ground_state": {"method": "r²SCAN", "program": "our DFT code", "energy_above_hull_meV_per_atom": 86, "magnetic_order": "none"}, "notes_on_the_results": {"notes": ["VASP then ran HSE06 on four of the defect's structures and on the perfect cell, with the atoms held. Those are the states that were stable in r²SCAN or might become so, and the hybrid hasn't tested any other charge. The valence-band top is the perfect cell's highest level, moved by r²SCAN's step from its k-point to the true top, and the gap of 2.9 eV is HSE06's by our DFT code.", "As the Fermi level rises through the gap, the defect's charge goes from +1 to −1. (+1/−1) lies 2.63 eV above the valence-band top and 0.23 eV below the conduction-band bottom. It takes more than one electron at once (negative U), and there the charge 0 lies 0.19 eV higher by a hydrogen-like estimate.", "Counting from the valence-band top, the study from r²SCAN's energies, in the same gap, has (+1/−1) at 2.51 eV.", "At a charge of +1, it has 1 Mg at 1.89 Å and 1 Zn at 2.04 Å, where S had 3 Zn at 2.41 Å and 1 Mg at 2.45 Å (of which 2 Zn are now 3.67 Å away), and lies 0.8 Å off the site, and 2 Zn atoms have moved 0.7 Å away from the defect's site. At a charge of −1, it has 1 Mg at 1.89 Å and 1 Zn at 1.99 Å, where S had 3 Zn at 2.41 Å and 1 Mg at 2.45 Å (of which 2 Zn are now 3.05 to 3.12 Å away), and lies 1.1 Å off the site, and one Zn atom has moved 1.2 Å off its site.", "HSE06 often makes so wide a gap too narrow, by a few tenths of an eV or, in the widest, by over 2 eV, so levels may lie further from one edge or both than is given, and one just inside the true gap may be missed."], "on_the_method": {"known_error": "Twenty donors' levels were 0.13 eV from measured ones on average, but the eight deeper than 0.1 eV were 0.3 off and the worst 1.2."}}, "run_times": {"this_property": ["Our DFT code, r²SCAN single point (4 atoms, 144 k-points): 6 s on 4 vCPUs (AMD EPYC).", "Our DFT code, HSE06 single point (4 atoms, 144 k-points): 11 s on 16 vCPUs (AMD EPYC).", "Our DFT code, r²SCAN single point with band energies (4 atoms, 243 k-points, bands at 4 k-points): 6 s on 4 vCPUs (AMD EPYC).", "Our DFT code, r²SCAN DFPT Γ-point phonons, permittivity and Born charges with their ground state (4 atoms, 196 k-points, further k-points of its own for the field's response): 20 s on 4 vCPUs (AMD EPYC).", "pydefect, finite-size charge corrections, 15 runs: 2 to 4 s each on 4 vCPUs, summing to 42 s.", "Its runs, timed or not, include those on the perfect crystal, and the semilocal search for the defect's structures."]}}